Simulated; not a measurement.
{"formula": "BaSrGa4O8", "space_group": "Imm2", "property": "dielectric response", "method": {"name": "r²SCAN perturbation theory, at 0 K", "program": "dft", "known_error": "In our tests against measurements, in r²SCAN, electronic permittivities of main-group and closed-shell compounds were typically 4% too high (65 crystals), and static ones under 20 were 4% off (85, mostly measured at room temperature)."}, "notes": ["The indices and the reflectance, at normal incidence, hold well below the gap and above the vibrations, and the polarisability is by Clausius and Mossotti's relation. A single permittivity is a mean over directions, and the single index and the reflectance follow from the mean electronic permittivity. The principal indices are listed lowest first, and the birefringence is their spread.", "Tensors have x along a and y in the plane of a and b, and a Born tensor is that of the atom at its site's listed position, with a row for each direction of the field. An element's sites are numbered in the structure's order.", "The listed frequencies are harmonic, at Γ and transverse, with each degenerate set given once. Stability away from Γ wasn't calculated.", "The static permittivity is for a cell that keeps its shape, so it leaves out any part from a piezoelectric strain.", "The remaining notes are on the crystal's structure and ground state.", "The gap in r²SCAN is typically 20 to 30% too narrow, by our tests."], "structure": {"cell": {"a": 8.446, "b": 9.281, "c": 5.239}, "sites": [["Ba", "2a", 0, 0, 0], ["Sr", "2b", 0, 0.5, 0.4354], ["Ga", "8e", 0.2068, 0.3324, 0.9613], ["O", "4c", 0.2026, 0, 0.5822], ["O", "4d", 0, 0.3223, 0.0701], ["O", "8e", 0.2131, 0.3319, 0.6098]], "relaxed_in": "r²SCAN", "starting_structure": "a calculated one, made by putting other elements into a structure from the Materials Project or the Crystallography Open Database and relaxing it with the learned potential PET-OMat"}, "values": {"static_permittivity": 11.2, "electronic_permittivity": 3.26, "ionic_permittivity": 7.98, "refractive_index": 1.8, "principal_refractive_indices": [1.782, 1.808, 1.824], "birefringence": 0.041, "reflectance_below_the_gap": 0.082, "electronic_polarisability_Å3_per_formula_unit": 21.0, "static_permittivity_tensor": [[11.7, 0, 0], [0, 11.2, 0], [0, 0, 10.8]], "electronic_permittivity_tensor": [[3.18, 0, 0], [0, 3.33, 0], [0, 0, 3.27]], "born_charges_e": [{"site": "Ba", "mean": 2.68, "tensor": [[3.02, 0, 0], [0, 2.64, 0], [0, 0, 2.37]]}, {"site": "Sr", "mean": 2.46, "tensor": [[2.45, 0, 0], [0, 2.51, 0], [0, 0, 2.43]]}, {"site": "Ga", "mean": 2.67, "tensor": [[2.5, -0.07, -0.32], [0.07, 2.75, 0.18], [0.03, -0.22, 2.75]]}, {"site": "O1", "mean": -1.97, "tensor": [[-1.69, 0, 0.25], [0, -2.43, 0], [0.25, 0, -1.79]]}, {"site": "O2", "mean": -1.99, "tensor": [[-2.69, 0, 0], [0, -1.73, -0.22], [0, -0.12, -1.55]]}, {"site": "O3", "mean": -1.97, "tensor": [[-1.67, 0.34, 0.27], [0.25, -1.96, -0.25], [0.15, -0.21, -2.28]]}], "infrared_active_frequencies_cm-1": [74, 82, 92, 111, 116, 131, 167, 174, 178, 190, 223, 224, 249, 250, 260, 288, 304, 332, 334, 394, 401, 501, 506, 525, 532, 547, 651, 675, 678, 714, 788], "permittivity_that_each_adds": [0.82, 0.7, 1.24, 0.69, 0.43, 0.63, 0.46, 0.08, 0.16, 0.0, 0.16, 0.07, 0.15, 0.0, 0.01, 0.03, 0.52, 0.43, 0.0, 0.3, 0.0, 0.14, 0.04, 0.22, 0.2, 0.04, 0.19, 0.11, 0.13, 0.0, 0.05], "other_optical_frequencies_cm-1": [131, 145, 183, 227, 477, 657, 664, 792], "highest_polar_longitudinal_frequency_cm-1": 819}, "ground_state": {"method": "r²SCAN", "program": "dft", "energy_above_hull_meV_per_atom": 0, "magnetic_order": "none"}, "notes_on_the_results": {"notes": ["Of the 7.98 that the ions add to the mean permittivity, 1.24 comes from the vibration at 92 cm⁻¹ (kinetic energy 73% Ba, 16% Ga and 10% O), 0.82 from that at 74 cm⁻¹ (78% Ba and 11% Ga) and 0.70 from that at 82 cm⁻¹ (64% Ba and 18% Sr). The polar vibrations' mean frequency, weighted by what each adds and taken over inverse squares, is 118 cm⁻¹.", "The lowest optical vibration's kinetic energy is 78% Ba and 11% Ga, and the highest one's 94% O."]}, "run_times": {"this_property": ["r²SCAN DFPT Γ-point phonons, permittivity and Born charges with their ground state (14 atoms, 45 k-points, further k-points of its own for the field's response): 36 s on 16 vCPUs (AMD EPYC)."]}}